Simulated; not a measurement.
{"formula": "BiAsTeSe2", "space_group": "R3m", "property": "Seebeck coefficient against doping and temperature", "of": {"carriers": "holes"}, "method": {"name": "Boltzmann equation at a constant relaxation time, on HSE06's bands with spin–orbit coupling, as our own script fitted them to its levels and r²SCAN's", "program": "The DFT code and BoltzTraP2 26.3.1", "known_error": "In our tests on five undoped semimetals at 300 K, it had the wrong sign in two, and missed the measured coefficients by 8 to 79 μV/K, while it gave another, Fe₂VAl, a false gap of about 1 eV. In later tests with the DFT code on ScAs and WSi₂, whose bands overlap by over 1 eV, it had the right signs, and missed their small coefficients by up to 7 μV/K. In our tests on 16 doped crystals with gaps under 1 eV in r²SCAN, it missed 66 measured coefficients by 20 μV/K in the median, and nine in ten by under 70. Our checks add no k-points between the lines that a note describes, so a value can occasionally be off by several times what they show, above all where many bands cross near an edge, as in a supercell."}, "notes": ["The undoped values hang on the gap, and the coefficient above all on the assumption that electrons and holes have the same relaxation time. At 300 K they hold only for a perfect crystal, since a real one's defects can outnumber so few carriers.", "Each mass is that of one parabolic band with as many holes and the same conductivity or Seebeck coefficient. Those are of the holes alone, and count the undoped crystal's own among them.", "The values without an axis are for grains of all orientations side by side.", "While one sign of carrier conducts, the coefficient depends on how the relaxation time changes with energy, and not on its length. The second set of values has scattering in proportion to the density of states, which in doped crystals missed measurements by more, nearly always falling short, and sometimes had the wrong sign.", "The highest power factor is sought among the dopings of 10¹⁷ to 10²¹ per cm³ that give the coefficient the carriers' own sign, and leave the Fermi level within 0.5 eV of the gap.", "Doping only moves the Fermi level in the static crystal's bands, which is crude at 10²¹ per cm³. Phonon drag and polarons are left out, and whether the crystal can be so doped or so heated isn't calculated.", "The remaining notes are on the crystal's structure and ground state.", "The ground state's two gaps alone don't show whether spin–orbit coupling has inverted the bands.", "Without spin–orbit coupling, the gap in r²SCAN+rVV10 of a compound of Pb, Bi or Po can be far wider than the real one, as it is in PbTe and Bi₂Te₃.", "With spin–orbit coupling a gap in r²SCAN+rVV10 is usually too narrow, unless the bands are inverted, so it needn't be nearer the real one than the gap without."], "caution": "Some of these results are doubtful; see the notes after them.", "structure": {"cell": {"a": 4.049, "c": 29.335}, "sites": [["Bi", "3a", 0, 0, 0], ["As", "3a", 0, 0, 0.21], ["Te", "3a", 0, 0, 0.8235], ["Se", "3a", 0, 0, 0.3888], ["Se", "3a", 0, 0, 0.601]], "relaxed_in": "r²SCAN+rVV10", "starting_structure": "a calculated one, made by putting other elements into a structure from the Materials Project or the Crystallography Open Database and relaxing it with the learned potential PET-OMat"}, "values": {"net_doping_per_cm3": [1e+18, 1e+19, 1e+20, 1e+21], "seebeck_coefficient_microvolt_per_K": {"300 K": [334, 205, 141, 42], "600 K": [123, 367, 222, 83], "900 K": [-34, 206, 276, 123]}, "seebeck_coefficient_with_scattering_by_density_of_states_microvolt_per_K": {"300 K": [222, 58, 14, 8], "600 K": [-193, 118, 55, 26], "900 K": [-157, -140, 71, 41]}, "seebeck_coefficient_by_axis_microvolt_per_K": {"a": {"300 K": [341, 207, 142, 42], "600 K": [71, 366, 223, 84], "900 K": [-73, 168, 276, 124]}, "c": {"300 K": [319, 198, 140, 40], "600 K": [349, 370, 218, 79], "900 K": [212, 355, 275, 120]}}, "conductivity_over_relaxation_time_1e18_per_ohm_m_s": {"300 K": [0.1, 0.93, 7.9, 56], "600 K": [0.19, 0.78, 7.0, 52], "900 K": [1.0, 1.1, 6.1, 48]}, "conductivity_over_relaxation_time_by_axis_1e18_per_ohm_m_s": {"a": {"300 K": [0.11, 1.0, 8.7, 62], "600 K": [0.24, 0.86, 7.8, 58], "900 K": [1.3, 1.3, 6.8, 53]}, "c": {"300 K": [0.092, 0.76, 6.4, 42], "600 K": [0.11, 0.62, 5.5, 39], "900 K": [0.42, 0.67, 4.7, 36]}}, "undoped_seebeck_coefficient_microvolt_per_K": {"300 K": -224, "600 K": -103, "900 K": -62}, "undoped_seebeck_coefficient_with_scattering_by_density_of_states_microvolt_per_K": {"300 K": -373, "600 K": -222, "900 K": -154}, "undoped_seebeck_coefficient_by_axis_microvolt_per_K": {"a": {"300 K": -282, "600 K": -143, "900 K": -98}, "c": {"300 K": 87, "600 K": 160, "900 K": 181}}, "undoped_conductivity_over_relaxation_time_1e18_per_ohm_m_s": {"300 K": 0.0057, "600 K": 0.22, "900 K": 1.1}, "undoped_conductivity_over_relaxation_time_by_axis_1e18_per_ohm_m_s": {"a": {"300 K": 0.0072, "600 K": 0.28, "900 K": 1.4}, "c": {"300 K": 0.0027, "600 K": 0.087, "900 K": 0.41}}, "undoped_carriers_of_each_sign_per_cm3": {"300 K": 1.5e+16, "600 K": 7.4e+17, "900 K": 4.8e+18}, "fermi_level_below_the_valence_band_top_eV": {"300 K": [-0.03, 0.05, 0.15, 0.33], "600 K": [-0.14, -0.03, 0.11, 0.31], "900 K": [-0.2, -0.13, 0.04, 0.29]}, "conductivity_mass_in_electron_masses": {"300 K": [0.27, 0.3, 0.36, 0.51], "600 K": [0.36, 0.37, 0.4, 0.55], "900 K": [0.44, 0.45, 0.47, 0.59]}, "seebeck_mass_in_electron_masses": {"300 K": [0.29, 0.47, 1.2, 1.4], "600 K": [0.91, 0.97, 1.2, 1.4], "900 K": [1.3, 1.3, 1.4, 1.6]}, "highest_power_factor_over_relaxation_time_1e10_W_per_m_K2_s": {"300 K": 18, "600 K": 44, "900 K": 74}, "doping_at_that_power_factor_per_cm3": {"300 K": 2e+20, "600 K": 3e+20, "900 K": 7e+20}, "seebeck_coefficient_at_that_power_factor_microvolt_per_K": {"300 K": 108, "600 K": 142, "900 K": 148}, "gap_of_these_bands_eV": 0.24}, "ground_state": {"method": "r²SCAN+rVV10", "program": "dft", "energy_above_hull_meV_per_atom": 10, "magnetic_order": "none"}, "notes_on_the_results": {"notes": ["The bands are r²SCAN's, corrected by a fit to HSE06's own levels at 40 k-points. Near the edges the fit misses a point that is left out of it by about 2 meV, on average.", "The bands have a gap of 0.24 eV, against a gap of 0.11 eV in r²SCAN with spin–orbit coupling.", "Within 0.3 eV of their top, the valence bands have maxima at Γ (one valley), at a point near k = (0, 0.15, 1.3) (6 valleys, in one spin–orbit branch, 0.12 eV lower) and at a point near k = (0, 0.11, 1.14) (6 valleys, in one spin–orbit branch, 0.19 eV lower). Here k is in the reciprocal axes of the conventional cell. Valleys with a barrier of under 15 meV between them count as one. Where the coupling parts the spins, a valley that is named for a point may lie beside it. Where two bands cross, the interpolation can make the crossing look like a valley.", "The sums count the calculated bands' states within 1.2 eV of the band edges, with BoltzTraP2's limit on the Fermi function's argument (fd._FD_XMAX) set to 60. For the second set, our script finds the mean squared velocity at each energy in bins of 0.005 meV, on up to eight randomly shifted k-meshes.", "BoltzTraP2 interpolated the bands from 1,380 k-points that symmetry leaves distinct, and misses further points near the edges by about 1 meV. The crystal's lattice planes lie up to 9.8 Å apart, so each k-point near a band edge was put on a line of 16 across the zone, at right angles to those planes. As a check, the sums were repeated with lines of half as many, and with a Fourier series that is smoother from one line to the next, and on a coarser mesh of the interpolated bands, each time with other random shifts. That changes the given tables of Seebeck coefficients and conductivities by 5% or less, with a coefficient's size taken as at least 86 μV/K and at most 500.", "The undoped crystal's own electrons and holes change the coefficient by 10 μV/K or more up to 10¹⁹ per cm³ at 600 K and up to 10¹⁹ at 900 K, and the second set's often at heavier doping and lower temperature too. Those values, of which some even have their sign reversed, hang on the gap, and on giving electrons and holes the same relaxation time."]}, "run_times": {"this_property": ["r²SCAN single point, 2 runs (5 atoms): 9 s (100 k-points) and 13 s (338 k-points) on 4 vCPUs (AMD EPYC).", "r²SCAN single point with band energies, 2 runs (5 atoms, 200 k-points): 9 s (bands at 3 k-points) and 23 s (bands at 104 k-points) on 4 vCPUs (AMD EPYC).", "r²SCAN+SOC single point with band energies, 3 runs (5 atoms, 144 k-points): from 13 s (bands at 42 k-points) to 24 s (bands at 161 k-points) on 16 vCPUs (AMD EPYC), summing to 59 s.", "r²SCAN+SOC single point with band energies, 5 runs (5 atoms, 144 k-points): from 15 s (bands at 8 k-points) to 18 s (bands at 11 k-points) on 4 vCPUs (AMD EPYC), summing to 83 s.", "Gaussian-process model of a hybrid's correction to the bands, 3 runs: 1 s each on 4 vCPUs (AMD EPYC), summing to 3 s.", "HSE06+SOC single point with band energies, 2 runs (5 atoms, 49 k-points, light settings): 1.7 min (bands at 14 k-points) and 2.5 min (bands at 18 k-points) on 16 vCPUs (AMD EPYC).", "r²SCAN+SOC single point with band energies, 7 runs (5 atoms, 144 k-points): from 23 s (bands at 157 k-points) to 29 s (bands at 156 k-points) on 16 vCPUs (Intel Xeon), summing to 3.2 min.", "BoltzTraP2, band interpolation and Boltzmann transport, 4 runs (5 atoms, 10 bands): from 47 s (744 irreducible k-points) to 1.8 min (1,380 irreducible k-points) on 4 vCPUs (AMD EPYC), summing to 5.0 min.", "BoltzTraP2, band interpolation and search for valleys (5 atoms, 10 bands, 288 irreducible k-points): 14 s on 4 vCPUs (AMD EPYC).", "Together these used 2.7 vCPU-hours."]}}